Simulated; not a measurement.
{"formula": "Ca4SiBi", "space_group": "C2/c", "property": "band gap", "method": {"name": "HSE06, without phonons or spin–orbit coupling", "program": "dft", "known_error": "In our tests HSE06 closed several narrow gaps, of up to 0.3 eV, and an optical one of 0.75 eV. A zero can also be false where the real crystal has a lower symmetry."}, "caution": "The crystal's structure or ground state is in some doubt; see the notes after the results.", "values": {"band_gap_eV": 0.0}, "structure": {"cell": {"a": 9.57, "b": 13.833, "c": 6.751, "beta": 120.89}, "sites": [["Ca", "8f", 0.1141, 0.1731, 0.0916], ["Ca", "8f", 0.2109, 0.4352, 0.2946], ["Si", "4e", 0, 0.9986, 0.25], ["Bi", "4e", 0, 0.6353, 0.25]], "relaxed_in": "r²SCAN", "starting_structure": "a calculated one from the Alexandria database"}, "ground_state": {"method": "r²SCAN", "program": "dft", "energy_above_hull_meV_per_atom": 93, "band_gap_eV": 0.0, "band_gap_with_spin_orbit_eV": 0.0, "magnetic_order": "ferromagnetic"}, "notes_on_the_results": {"notes": ["Neither spin has a gap at the Fermi level in HSE06.", "The remaining notes are on the crystal's structure and ground state.", "DFT often gives a metal weak moments that the real one lacks, so this one's may not be real."]}, "run_times": {"this_property": ["HSE06 single point with band energies (12 atoms, 45 k-points, bands at 9 k-points, spin-polarised): 49 s on 16 vCPUs (AMD EPYC)."]}}